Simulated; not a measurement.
{"title": "Diffusion of N through RhSi, as an interstitial", "series": ["Light impurities in RhSi, between the sites", "N in silicides, between the sites"], "method": "Plane-wave PAW DFT in VASP 6.6.1, in a neutral periodic cell of the ideal crystal, of fixed size, with no spin–orbit coupling. The supercells have no spin, though PBEsol tested the guest's main structures for a moment. The learned potentials PET-OMat-S 1.0 and PET-MAD-S 1.6 proposed structures and shaped the optimiser's steps, and give none of the values. r²SCAN relaxed them with quicker settings: a coarse 2×2×2 k-mesh, a smearing of 0.2 eV, a cutoff of 400 eV, and softer PAW datasets, some with fewer semicore shells. Those also gave the guest's force constants, by central differences with the host held still. Its final energies are single points at 500 eV, with the recommended or harder datasets, on a 5×5×5 mesh in the coarse mesh's density (Harris's energy), extrapolated from a smearing of 0.1 eV to none. For those each structure was given any symmetry that it had within 0.1 Å, and stretched to those datasets' lattice, which was relaxed at 800 eV. r²SCAN+rVV10, PBEsol and RPBE gave single points at those structures on the coarse mesh, stretched to each one's own lattice (for r²SCAN+rVV10 only to first order, by the pressure), and take r²SCAN's correction for the mesh and its force constants. Each relaxed its own gases and elements.", "search": "Between them the potentials found 12 forms and tried 65 paths. r²SCAN's runs on those that could matter numbered 19 for single points, 1 for relaxations and 3 for searches for saddles. Each new saddle that converged was followed down to its ends. Twenty random cases were searched again, harder and from another seed but with the same potentials. They gave no path that was over 0.02 eV (1%) lower. The guest may push out a host atom that stays near, but the crystal has no other defect. In a real film, grain boundaries are often much faster than the lattice.", "definitions": "A migration barrier is the highest saddle of the lowest path found on which the guest can travel without end in those directions, over its lowest form. Directions are on the conventional cell's three axes. The diffusivity is a lone interstitial's, from harmonic transition-state theory for each hop found, summed over the crystal's network of them. It counts only the guest's own vibrations, and leaves out the host's, tunnelling, recrossing, expansion, melting and changes of phase. The theory fails where a barrier is under a few kT, and an error of 0.1 eV is 0.75 decades at 400 °C. The activation energy and D₀ are those of the tangent to ln D against 1/kT. The permeability is the interstitials' steady flux times a film's thickness, with 1 bar of each named gas on one side and no guest on the other. It assumes a dilute solution, surfaces in equilibrium with the gases, and that no compound of the guest forms, so under a reactive gas it's only a coefficient, to be scaled down to the guest's real activity. A relaxation volume is the defect's swelling of the crystal at a fixed shape: the rise in the cell's pressure times its volume, over the bulk modulus for an even scaling of the perfect crystal. A free crystal's can differ much where the crystal is anisotropic or its atoms shift under pressure, and a small one even in sign. The strain energy is roughly what the even swelling would release, and hasn't been taken off.", "known_errors": "The main method was set against measurements of B, C, N or O in compounds: 1 of its activation energies was off by 8% (0.17 eV too high). That had too few cases for a verdict. Any other quantity here is unchecked. In tests, a still finer mesh moved barriers by up to 0.04 eV (3%) in eight cases, harder datasets at 600 eV by up to 0.01 eV (1%) in six, and a self-consistent density by as much in five. The fine mesh's own correction can be 0.2 eV (about 10%), so the path that the coarse one chose may not be quite the lowest. The cell's size wasn't tested. Relaxation volumes come from the coarse mesh, and were up to 12% off for five interstitials, and probably about 20% for copper's vacancy, though one doubtful test gave 50%. A hop that seemed to lie well under the highest had only one single point, which can miss its top.", "host": {"name": "RhSi", "structure": "MnP type", "space_group": "Pnma (62)", "r²SCAN lattice constants, Å": [5.548, 3.093, 6.38], "r²SCAN bulk modulus, under a uniform stretch with no relaxation, GPa": 228, "supercell": "96 sites, about 11 Å or more from their images", "formation energy, eV per atom": {"r²SCAN": -0.84, "r²SCAN+rVV10": -0.85, "PBEsol": -0.89, "RPBE": -0.8}, "r²SCAN mean Bader charges, e": {"Rh": -0.83, "Si": 0.83}}, "traps": "In r²SCAN, the Rh vacancy binds this guest by 2.17 eV. In r²SCAN, the Si vacancy binds this guest by 1.10 eV. Such traps lower the effective diffusivity, but not the steady permeation by interstitials.", "values": {"migration barrier along [0 1 0], eV": {"static": {"r²SCAN": 0.89, "r²SCAN+rVV10": 0.89, "PBEsol": 0.88, "RPBE": 0.82}, "with zero-point energies": {"r²SCAN": 0.86, "r²SCAN+rVV10": 0.86, "PBEsol": 0.84, "RPBE": 0.79}}, "migration barrier in all three dimensions, eV": {"static": {"r²SCAN": 1.71, "r²SCAN+rVV10": 1.71, "PBEsol": 1.79, "RPBE": 1.63}, "with zero-point energies": {"r²SCAN": 1.67, "r²SCAN+rVV10": 1.67, "PBEsol": 1.76, "RPBE": 1.59}}, "agreement": "r²SCAN, r²SCAN+rVV10, PBEsol and RPBE put the lowest static barrier from 0.82 to 0.89 eV, a spread of 8% of r²SCAN's value.", "diffusivity in the fastest direction": {"direction, in r²SCAN at 400 °C": "along [0 1 0]", "log₁₀ D, with D in m²/s": {"100 °C": {"r²SCAN": -18.3, "r²SCAN+rVV10": -18.4, "PBEsol": -18.1, "RPBE": -17.4}, "400 °C": {"r²SCAN": -13.0, "r²SCAN+rVV10": -13.0, "PBEsol": -12.9, "RPBE": -12.5}, "800 °C": {"r²SCAN": -10.5, "r²SCAN+rVV10": -10.5, "PBEsol": -10.5, "RPBE": -10.2}}, "activation energy at 400 °C, eV": {"r²SCAN": 0.89, "r²SCAN+rVV10": 0.89, "PBEsol": 0.87, "RPBE": 0.81}, "log₁₀ D₀ at 400 °C, with D₀ in m²/s": {"r²SCAN": -6.4, "r²SCAN+rVV10": -6.4, "PBEsol": -6.4, "RPBE": -6.4}}, "diffusivity in the slowest direction": {"direction, in r²SCAN at 400 °C": "along [1 0 0]", "log₁₀ D, with D in m²/s": {"100 °C": {"r²SCAN": -29.1, "r²SCAN+rVV10": -28.9, "PBEsol": -29.9, "RPBE": -27.9}, "400 °C": {"r²SCAN": -18.9, "r²SCAN+rVV10": -18.8, "PBEsol": -19.2, "RPBE": -18.2}, "800 °C": {"r²SCAN": -14.1, "r²SCAN+rVV10": -14.0, "PBEsol": -14.2, "RPBE": -13.7}}, "activation energy at 400 °C, eV": {"r²SCAN": 1.7, "r²SCAN+rVV10": 1.69, "PBEsol": 1.78, "RPBE": 1.61}, "log₁₀ D₀ at 400 °C, with D₀ in m²/s": {"r²SCAN": -6.1, "r²SCAN+rVV10": -6.1, "PBEsol": -5.8, "RPBE": -6.1}}, "log₁₀ of the permeability in the fastest direction, in atoms m⁻¹ s⁻¹": {"under N₂": {"100 °C": {"r²SCAN": -22.3, "r²SCAN+rVV10": -21.4, "PBEsol": -21.0, "RPBE": -25.5}, "400 °C": {"r²SCAN": -4.6, "r²SCAN+rVV10": -4.1, "PBEsol": -3.8, "RPBE": -6.3}, "800 °C": {"r²SCAN": 3.7, "r²SCAN+rVV10": 4.1, "PBEsol": 4.2, "RPBE": 2.7}}, "under NH₃ and H₂": {"100 °C": {"r²SCAN": -25.6, "r²SCAN+rVV10": -24.8, "PBEsol": -27.5, "RPBE": -26.5}, "400 °C": {"r²SCAN": -3.8, "r²SCAN+rVV10": -3.4, "PBEsol": -4.9, "RPBE": -4.3}, "800 °C": {"r²SCAN": 6.5, "r²SCAN+rVV10": 6.8, "PBEsol": 5.8, "RPBE": 6.2}}}}, "the lowest form, in r²SCAN": {"form": "The guest lies 1.23 Å from the nearest site, which is one of Si.", "guest's nearest atoms' distances, Å": {"Si": [1.72, 1.8, 1.8], "Rh": [2.01]}, "guest's Bader charge, e": -2.06, "guest's Bader volume, Å³": 10.9, "quanta of the guest's vibrations, meV": [62, 72, 96], "relaxation volume, Å³": 9.7, "strain energy of the fixed cell, eV": 0.05, "atoms around the guest (x y z from it, Å)": "Si 1.47 0.00 -0.91; Si -0.98 1.50 0.12; Si -0.98 -1.50 0.12; Rh 0.12 0.00 2.01; Rh 0.07 1.63 -2.24; Rh 0.07 -1.63 -2.24; Rh -2.72 0.00 1.19; Rh 2.91 0.00 1.10; Si 1.09 3.09 -0.56; Si 1.09 -3.09 -0.56; Rh -2.72 1.53 -1.49; Rh -2.72 -1.53 -1.49; Si -1.65 0.00 -3.05; Rh 0.08 3.04 1.67; Rh 0.08 -3.04 1.67"}, "the highest saddle for travel along [0 1 0], in r²SCAN": {"on a hop in which": "the guest moves 1.6 Å", "form": "The guest lies 1.33 Å from the nearest site, which is one of Si.", "guest's nearest atoms' distances, Å": {"Si": [1.67, 1.67]}, "guest's Bader charge, e": -1.96, "guest's Bader volume, Å³": 10.9, "quanta of the guest's vibrations across the path, meV": [45, 125], "relaxation volume, Å³": 10.3, "strain energy of the fixed cell, eV": 0.06, "atoms around the guest (x y z from it, Å)": "Si -1.32 -0.81 0.62; Si 1.32 0.81 -0.62; Rh -0.01 -0.88 -2.02; Rh 0.01 0.88 2.02; Si -1.04 2.34 0.34; Si 1.04 -2.34 -0.34; Rh 0.02 2.39 -1.93; Rh -0.02 -2.39 1.93; Rh 2.82 0.83 1.28; Rh -2.82 -0.83 -1.28; Rh -2.79 0.90 1.33; Rh 2.79 -0.90 -1.33; Si -1.73 0.76 -2.82; Si 1.73 -0.76 2.82"}, "the highest saddle for travel in all three dimensions, in r²SCAN": {"on a hop in which": "the guest moves 2.82 Å", "form": "The guest lies 1.59 Å from the nearest site, which is one of Rh.", "guest's nearest atoms' distances, Å": {"Si": [1.77, 1.79], "Rh": [2.0, 2.0]}, "guest's Bader charge, e": -1.76, "guest's Bader volume, Å³": 10.2, "quanta of the guest's vibrations across the path, meV": [70, 83], "relaxation volume, Å³": 8.8, "strain energy of the fixed cell, eV": 0.04, "atoms around the guest (x y z from it, Å)": "Si -1.31 0.00 -1.19; Si 1.52 0.00 0.95; Rh -0.28 1.96 0.33; Rh -0.28 -1.96 0.33; Si 0.80 1.63 -2.03; Si 0.80 -1.63 -2.03; Rh -0.27 0.00 2.75; Rh 2.53 1.72 -0.37; Rh 2.53 -1.72 -0.37; Si -2.05 1.60 1.92; Si -2.05 -1.60 1.92; Rh -0.27 0.00 -3.41; Rh -3.02 1.57 -0.37; Rh -3.02 -1.57 -0.37"}, "path": {"about": "These hops can be repeated without end, with any steps between forms that differ by under 0.35 Å, which are taken to have no barrier and aren't listed. Energies here are r²SCAN's with the quicker settings, which can be 0.1 eV or more off, over form A, which is the lowest. A form with no energy wasn't fully relaxed in DFT, and its shape may be a learned potential's.", "forms": {"A": {"energy, eV": 0.0, "form": "The guest lies 1.23 Å from the nearest site, which is one of Si.", "guest's nearest atoms' distances, Å": {"Si": [1.72, 1.8, 1.8], "Rh": [2.01]}}}, "hops": [{"from": "A", "to": "A", "in which": "the guest moves 1.6 Å", "top, eV": 0.9}]}, "run_times": ["a perfect crystal, relaxed in r²SCAN in VASP, 4 runs (1 to 8 atoms): 74 to 798 s each on 32 vCPUs (AMD EPYC, Intel Xeon).", "a perfect crystal, relaxed in PBEsol in VASP, 3 runs (1 to 8 atoms): 35 to 871 s each on 32 vCPUs (AMD EPYC).", "a perfect crystal, relaxed in RPBE in VASP, 3 runs (1 to 8 atoms): 33 to 581 s each on 32 vCPUs (AMD EPYC, Intel Xeon).", "a perfect crystal, relaxed in r²SCAN+rVV10 in VASP, 3 runs (1 to 8 atoms): 77 to 952 s each on 32 vCPUs (AMD EPYC).", "a reference gas, relaxed in r²SCAN in VASP, with its vibrations, 3 runs (2 to 4 atoms): 197 to 542 s each on 16 vCPUs (AMD EPYC).", "a reference gas, relaxed in PBEsol in VASP, with its vibrations, 3 runs (2 to 4 atoms): 131 to 211 s each on 16 vCPUs (AMD EPYC).", "a reference gas, relaxed in RPBE in VASP, with its vibrations, 3 runs (2 to 4 atoms): 90 to 210 s each on 16 vCPUs (AMD EPYC).", "a reference gas, relaxed in r²SCAN+rVV10 in VASP, with its vibrations, 3 runs (2 to 4 atoms): 550 to 1,448 s each on 16 vCPUs (AMD EPYC).", "single points in r²SCAN and r²SCAN+rVV10 in VASP, with Bader charges by critic2, and r²SCAN's levels on the fine mesh, 5 runs (96 to 97 atoms): 2,313 to 5,625 s each on 32 vCPUs (AMD EPYC, Intel Xeon).", "a PBEsol single point in VASP, on the coarse mesh, 5 runs (96 to 97 atoms): 356 to 962 s each on 16 vCPUs (AMD EPYC, Intel Xeon).", "a RPBE single point in VASP, on the coarse mesh, 5 runs (96 to 97 atoms): 444 to 993 s each on 16 vCPUs (AMD EPYC, Intel Xeon).", "a search for forms and paths with the learned potential PET-OMat-S 1.0, which only proposes structures (97 atoms): 1,264 s on 8 vCPUs (Intel Xeon).", "a search for forms and paths with the learned potential PET-MAD-S 1.6, which only proposes structures (97 atoms): 1,270 s on 8 vCPUs (AMD EPYC).", "the choice of the next runs, with any further paths from the learned potential PET-OMat-S 1.0, 4 runs: 1 to 2 s each on 4 vCPUs (AMD EPYC, Intel Xeon).", "a r²SCAN single point in VASP, to screen a proposed structure, 19 runs (97 atoms): 294 to 695 s each on 16 vCPUs (AMD EPYC, Intel Xeon).", "a r²SCAN relaxation in VASP, with the guest's force constants (97 atoms): 2,125 s on 32 vCPUs (AMD EPYC).", "a r²SCAN search for a saddle in VASP, with the guest's force constants and a descent to its ends, 3 runs (97 atoms): 2,191 to 11,307 s each on 32 vCPUs (AMD EPYC, Intel Xeon).", "PBEsol single points in VASP, with and without spin, 2 runs (97 atoms): 901 to 1,568 s each on 16 vCPUs (AMD EPYC)."]}